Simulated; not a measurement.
{"material": "amorphous SiO₂/largely crystalline HfO₂ with an oxide layer of 75% Nb and 25% Ge", "family": "dipole layers between amorphous silica and largely crystalline hafnia", "design": {"dopant": "Ge", "codopant": "Nb", "share": 75}, "added_cations_1e14_per_cm2": {"Ge": 1.81, "Nb": 5.44}, "method": "Learned potentials made this structure. NEP89 quenched the two films, and PET-MAD relaxed them, and then, with every mass set to 25 u, melted the middle of the stack at 5000 K, held it at 3200 K for 4.5 ps, cooled it to 1400 K in 9 ps and then to 100 K, and relaxed it. r²SCAN at 500 eV (PAW, Γ point, dipole correction) then relaxed it for up to 12 steps, towards 0.12 eV/Å. Atoms tagged 0 stayed where the potentials put them, and those tagged 2 moved as one body. The undoped stacks' and crystalline oxides' values were calculated beforehand in the DFT code, with the same PAW files. A threshold shift is the vacuum step of a blank, which is the same stack with a layer of HfO₂, less this stack's.", "check_against_measurements": "This method missed its check: for six elements, differences between mean shifts were 0.32 V off, where 0.25 was allowed and predicting no change gives 0.44. That supports a large change's direction, and not its size. The other quantities are unchecked. No measured shift was compared for Ge. No measured shift was compared for Nb.", "limits": "There is no silicon channel, gate metal or fixed charge, and the layer was put at the interface by hand. The potentials have no explicit long-range electrostatics. PET-MAD's energies favour large dipoles more than r²SCAN's do, so it probably exaggerates differences between layers. The slab's free faces can set its gap. The melt's height is fixed by an assumed volume for each oxide, which the added thickness mostly repeats.", "note": "This is one small glass. Its step scatters from glass to glass by 0.6 to 1.2 V, depending on the layer, so only the mean of many is a prediction. A state's shares are as the DFT code divides it among the atoms, and another division would give other shares.", "zero_of_the_shifts": "The blank only adds HfO₂ to HfO₂, which should shift nothing, yet its vacuum step lies 0.26 ± 0.05 V from that of the stack with no layer, for an unknown cause. So the zero of these shifts is unsure by about that much, and those from the blank were mostly more negative than the measured ones. This layer's mean shift is negative from the blank and positive from the stack with no layer, so the calculation doesn't show which way it moves a threshold.", "threshold_shift_of_all_cells_V": {"mean": -0.16, "standard_error": 0.061, "cells": 126, "mean_from_the_stack_with_no_layer": 0.1}, "r2SCAN": {"vacuum_step_hafnia_less_silica_eV": -1.386, "slab_gap_eV": 3.302, "highest_filled_state_shares": {"O": 0.95, "Si": 0.01, "Hf": 0.02, "Nb": 0.02, "Ge": 0.0}, "lowest_empty_state_shares": {"O": 0.32, "Si": 0.02, "Hf": 0.01, "Nb": 0.65, "Ge": 0.0}, "threshold_shift_V": -0.304, "largest_force_left_eV_per_angstrom": 0.09, "dopants": {"Ge": {"effective_coordination_number": 4.33, "oxygen_bond_angstrom": 1.804, "share_of_its_oxygens_on_Si": 0.33, "share_of_its_oxygens_on_Hf": 0.67}, "Nb": {"effective_coordination_number": 5.17, "oxygen_bond_angstrom": 1.953, "share_of_its_oxygens_on_Si": 0.25, "share_of_its_oxygens_on_Hf": 0.75}}, "Si_O_Si_bridges": 42, "oxygens_on_one_Si": 12, "O_O_bonds": 0}, "structure_from_the_learned_potentials": {"cell_angstrom": [10.5, 10.5, 29.0], "elements": "O O O O O O O O O Si O O Si Si O Si Si Si O O O O O O O Si O O O O O Si O O O O O O O O O O Si Si Si O Si O O O Si O O O Si Si O O Si Si Si O Si O Si Si O O Si O Si Si O Hf O O O O O O O Hf Hf O O O Hf Hf O Hf O O O Hf Hf O Hf O O O Hf O O O O O O Hf O O O O Hf O O Hf O Hf Hf O O O O Hf O Hf O O O O O Hf O Hf Hf O Hf Hf O Hf O Hf O O O O O O O Nb Nb Nb O O O O O Nb O O Nb O O O O Ge O O Nb O Ge", "tags": "100100010010101110101101110110001101111000110010000000101110111110110000222121121221112121122211111112121211212221111122122112111222221221222122111111111111111111111111111", "positions_angstrom": [[2.084, 2.264, 10.0], [7.977, 2.748, 6.677], [0.426, 9.484, 7.259], [2.76, 8.024, 11.56], [2.584, 2.646, 5.549], [4.185, 0.449, 6.01], [9.515, 9.741, 5.072], [1.864, 6.024, 9.783], [2.039, 4.202, 7.576], [7.746, 1.691, 7.872], [9.582, 0.672, 17.071], [6.371, 1.012, 7.415], [2.427, 0.849, 9.268], [0.568, 9.525, 5.633], [3.647, 7.758, 15.374], [5.18, 4.667, 9.285], [1.714, 6.784, 11.239], [9.56, 9.828, 8.047], [6.301, 10.319, 10.022], [1.297, 8.131, 5.135], [8.534, 6.225, 9.921], [3.816, 0.15, 9.654], [8.597, 4.931, 5.435], [3.387, 5.169, 14.843], [7.548, 1.987, 9.5], [0.832, 2.554, 10.979], [0.085, 3.268, 6.047], [8.96, 5.652, 12.429], [5.399, 4.844, 10.922], [8.351, 9.051, 7.291], [9.152, 0.88, 7.877], [5.559, 10.349, 6.668], [0.753, 4.69, 14.492], [9.483, 9.559, 9.662], [2.138, 6.81, 7.311], [0.009, 10.184, 12.207], [1.349, 10.299, 9.869], [5.903, 2.123, 11.552], [0.142, 7.275, 11.298], [9.245, 4.48, 8.019], [2.243, 1.184, 7.702], [7.773, 6.522, 7.386], [9.046, 6.871, 11.329], [4.397, 8.022, 11.895], [9.147, 3.828, 6.511], [1.614, 5.299, 5.252], [4.87, 3.283, 11.132], [8.038, 7.598, 5.05], [1.598, 0.23, 5.3], [6.657, 4.666, 8.646], [1.607, 3.85, 6.057], [4.051, 5.562, 8.569], [10.165, 6.702, 6.415], [6.602, 9.758, 5.528], [6.907, 1.116, 10.748], [1.216, 6.734, 5.976], [0.764, 4.063, 11.49], [1.924, 0.185, 14.011], [5.008, 9.552, 9.481], [2.69, 1.112, 6.132], [4.327, 6.508, 14.604], [2.113, 5.807, 12.486], [10.425, 10.483, 10.614], [4.874, 8.145, 10.297], [0.595, 0.729, 13.322], [8.066, 5.465, 8.567], [4.591, 3.134, 9.501], [7.726, 0.372, 11.982], [8.619, 6.443, 6.014], [5.19, 9.317, 7.9], [2.451, 5.576, 8.324], [8.099, 9.102, 5.679], [5.478, 3.882, 22.133], [4.008, 7.383, 23.52], [2.713, 2.136, 23.895], [9.361, 9.877, 19.339], [5.155, 9.132, 23.946], [1.197, 3.919, 18.659], [0.984, 5.726, 17.058], [8.008, 3.884, 21.943], [7.202, 6.72, 18.003], [6.595, 5.632, 22.424], [1.344, 2.135, 22.42], [1.604, 2.154, 20.33], [4.113, 5.75, 20.217], [2.195, 8.233, 18.173], [1.345, 9.134, 22.418], [2.848, 4.013, 19.838], [10.406, 2.132, 23.947], [5.087, 1.952, 18.135], [8.886, 8.757, 16.832], [2.714, 9.137, 23.893], [2.712, 5.638, 23.894], [4.008, 0.382, 23.523], [7.643, 10.281, 16.398], [6.874, 5.616, 20.229], [3.852, 8.949, 16.921], [6.28, 3.754, 18.323], [8.932, 6.63, 15.202], [9.328, 5.262, 19.542], [5.374, 5.664, 18.648], [2.758, 7.384, 21.936], [4.087, 9.084, 20.338], [5.153, 5.632, 23.946], [0.876, 2.489, 16.554], [7.963, 5.635, 23.9], [4.028, 2.321, 19.729], [0.247, 2.125, 18.609], [0.228, 3.885, 22.134], [6.903, 0.658, 18.183], [0.229, 7.385, 22.133], [10.407, 9.134, 23.946], [9.259, 7.384, 23.526], [9.051, 3.231, 17.676], [6.764, 2.045, 20.315], [7.945, 3.647, 19.549], [5.812, 6.323, 15.317], [2.27, 4.185, 16.412], [4.007, 3.882, 23.524], [8.008, 0.384, 21.941], [1.571, 5.894, 20.12], [7.964, 2.136, 23.901], [8.01, 7.383, 21.942], [7.273, 7.417, 16.093], [6.087, 8.972, 16.658], [6.596, 2.134, 22.426], [1.855, 9.986, 16.493], [1.619, 9.082, 20.376], [5.4, 9.188, 12.54], [2.758, 0.384, 21.937], [5.48, 0.384, 22.134], [9.261, 0.383, 23.524], [0.23, 0.384, 22.13], [1.343, 5.636, 22.42], [0.247, 9.252, 17.882], [5.155, 2.133, 23.95], [6.596, 9.134, 22.423], [2.816, 0.304, 19.876], [5.482, 7.383, 22.133], [9.258, 3.883, 23.527], [7.964, 9.136, 23.899], [8.226, 7.194, 19.718], [2.756, 3.884, 21.939], [10.405, 5.634, 23.948], [4.585, 6.825, 12.999], [3.655, 4.675, 17.964], [3.636, 3.36, 12.165], [4.495, 7.442, 18.296], [10.096, 1.607, 10.522], [3.11, 7.653, 19.853], [7.871, 0.311, 19.863], [2.119, 4.003, 13.091], [7.1, 9.046, 20.249], [4.123, 0.14, 18.298], [1.237, 2.004, 12.487], [2.464, 2.841, 14.628], [8.63, 3.823, 14.828], [2.625, 0.99, 15.617], [3.574, 2.41, 16.856], [4.211, 0.15, 15.61], [9.299, 2.297, 15.936], [8.074, 8.054, 11.87], [9.183, 1.986, 19.881], [7.536, 9.228, 14.462], [1.222, 0.4, 18.643], [7.18, 9.335, 12.739], [10.102, 7.443, 18.835], [10.022, 1.333, 14.353], [9.507, 5.266, 14.177], [7.577, 1.635, 15.682], [0.39, 5.746, 18.717]]}, "structure_after_r2SCAN": {"cell_angstrom": [10.5, 10.5, 29.0], "elements": "O O O O O O O O O Si O O Si Si O Si Si Si O O O O O O O Si O O O O O Si O O O O O O O O O O Si Si Si O Si O O O Si O O O Si Si O O Si Si Si O Si O Si Si O O Si O Si Si O Hf O O O O O O O Hf Hf O O O Hf Hf O Hf O O O Hf Hf O Hf O O O Hf O O O O O O Hf O O O O Hf O O Hf O Hf Hf O O O O Hf O Hf O O O O O Hf O Hf Hf O Hf Hf O Hf O Hf O O O O O O O Nb Nb Nb O O O O O Nb O O Nb O O O O Ge O O Nb O Ge", "tags": "100100010010101110101101110110001101111000110010000000101110111110110000222121121221112121122211111112121211212221111122122112111222221221222122111111111111111111111111111", "positions_angstrom": [[2.035, 2.253, 9.972], [7.977, 2.748, 6.677], [0.426, 9.484, 7.259], [2.698, 7.958, 11.522], [2.584, 2.646, 5.549], [4.185, 0.449, 6.01], [9.515, 9.741, 5.072], [1.833, 5.959, 9.781], [2.039, 4.202, 7.576], [7.746, 1.691, 7.872], [9.344, 0.401, 16.863], [6.371, 1.012, 7.415], [2.417, 0.842, 9.26], [0.568, 9.525, 5.633], [3.507, 7.484, 15.187], [5.176, 4.649, 9.266], [1.652, 6.713, 11.235], [9.56, 9.828, 8.047], [6.292, 10.269, 10.026], [1.297, 8.131, 5.135], [8.525, 6.226, 9.89], [3.812, 0.158, 9.667], [8.597, 4.931, 5.435], [3.266, 4.916, 14.573], [7.536, 1.961, 9.504], [0.79, 2.479, 10.975], [0.085, 3.268, 6.047], [8.89, 5.62, 12.365], [5.393, 4.794, 10.905], [8.351, 9.051, 7.291], [9.152, 0.88, 7.877], [5.559, 10.349, 6.668], [0.662, 4.431, 14.455], [9.469, 9.498, 9.635], [2.138, 6.81, 7.311], [-0.013, 10.028, 12.127], [1.343, 10.267, 9.819], [5.875, 2.08, 11.53], [0.1, 7.244, 11.265], [9.245, 4.48, 8.019], [2.243, 1.184, 7.702], [7.773, 6.522, 7.386], [9.014, 6.85, 11.295], [4.331, 7.944, 11.815], [9.147, 3.828, 6.511], [1.614, 5.299, 5.252], [4.857, 3.238, 11.086], [8.038, 7.598, 5.05], [1.598, 0.23, 5.3], [6.657, 4.666, 8.646], [1.607, 3.85, 6.057], [4.051, 5.562, 8.569], [10.165, 6.702, 6.415], [6.602, 9.758, 5.528], [6.891, 1.078, 10.741], [1.216, 6.734, 5.976], [0.66, 3.956, 11.551], [1.896, -0.045, 13.898], [4.982, 9.541, 9.472], [2.69, 1.112, 6.132], [4.207, 6.265, 14.392], [1.996, 5.735, 12.485], [10.421, 10.41, 10.569], [4.812, 8.109, 10.232], [0.6, 0.565, 13.223], [8.066, 5.465, 8.567], [4.592, 3.108, 9.45], [7.675, 0.319, 11.988], [8.619, 6.443, 6.014], [5.19, 9.317, 7.9], [2.451, 5.576, 8.324], [8.099, 9.102, 5.679], [5.115, 3.525, 21.897], [3.646, 7.025, 23.284], [2.35, 1.778, 23.659], [9.115, 9.592, 19.14], [4.792, 8.775, 23.71], [0.905, 3.588, 18.459], [0.636, 5.421, 16.89], [7.645, 3.526, 21.707], [6.937, 6.35, 17.805], [6.232, 5.275, 22.188], [0.981, 1.778, 22.184], [1.261, 1.799, 20.102], [3.812, 5.4, 20.018], [1.944, 7.846, 17.94], [0.982, 8.777, 22.182], [2.56, 3.669, 19.624], [10.043, 1.775, 23.711], [4.884, 1.58, 18.091], [8.71, 8.438, 16.674], [2.351, 8.78, 23.657], [2.349, 5.281, 23.658], [3.645, 0.025, 23.287], [7.481, 9.984, 16.197], [6.554, 5.268, 20.012], [3.719, 8.639, 16.757], [5.96, 3.428, 18.102], [8.801, 6.286, 15.147], [9.016, 4.913, 19.365], [5.072, 5.338, 18.435], [2.396, 7.027, 21.7], [3.736, 8.727, 20.203], [4.79, 5.274, 23.709], [0.586, 2.242, 16.392], [7.6, 5.278, 23.663], [3.719, 1.972, 19.615], [-0.065, 1.775, 18.394], [-0.135, 3.528, 21.898], [6.679, 0.334, 17.952], [-0.134, 7.027, 21.896], [10.044, 8.777, 23.71], [8.896, 7.026, 23.29], [8.736, 2.933, 17.472], [6.393, 1.678, 20.034], [7.642, 3.32, 19.299], [5.659, 6.009, 15.131], [1.938, 3.861, 16.301], [3.644, 3.524, 23.288], [7.646, 0.027, 21.705], [1.259, 5.546, 19.927], [7.602, 1.779, 23.664], [7.647, 7.026, 21.705], [7.103, 7.088, 15.948], [5.926, 8.633, 16.488], [6.233, 1.777, 22.189], [1.839, 9.703, 16.335], [1.252, 8.731, 20.096], [5.313, 9.104, 12.488], [2.395, 0.027, 21.701], [5.117, 0.027, 21.897], [8.898, 0.025, 23.288], [-0.133, 0.027, 21.893], [0.981, 5.278, 22.184], [0.034, 8.874, 17.761], [4.792, 1.776, 23.714], [6.233, 8.776, 22.187], [2.515, -0.021, 19.663], [5.119, 7.026, 21.896], [8.895, 3.526, 23.291], [7.601, 8.779, 23.662], [7.906, 6.846, 19.527], [2.393, 3.527, 21.703], [10.043, 5.277, 23.712], [4.546, 6.681, 12.832], [3.336, 4.43, 17.766], [3.598, 3.292, 12.09], [4.27, 7.15, 18.148], [10.061, 1.526, 10.517], [2.804, 7.301, 19.645], [7.599, -0.03, 19.643], [2.117, 3.892, 13.088], [6.81, 8.702, 19.998], [3.928, -0.232, 18.208], [1.267, 1.845, 12.421], [2.393, 2.611, 14.588], [8.49, 3.55, 14.541], [2.617, 0.719, 15.523], [3.265, 2.086, 16.896], [4.236, -0.054, 15.545], [9.075, 2.031, 15.694], [8.007, 8.024, 11.755], [8.853, 1.669, 19.679], [7.44, 8.996, 14.331], [0.967, 0.076, 18.393], [7.093, 9.254, 12.634], [9.795, 7.106, 18.706], [9.956, 1.124, 14.198], [9.427, 5.022, 14.046], [7.404, 1.302, 15.378], [0.068, 5.41, 18.546]]}, "run_times": ["melt and quench of 2 cells with the learned potential PET-MAD, 64 runs (171 atoms): 3,231 to 6,951 s each on 4 vCPUs (AMD EPYC).", "r²SCAN relaxation, 127 runs (171 atoms): 97 to 907 s each on 16 vCPUs (AMD EPYC, Intel Xeon).", "HSE06 single point, 4 runs (171 atoms): 388 to 1,281 s each on 16 vCPUs (AMD EPYC, Intel Xeon)."]}